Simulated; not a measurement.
{"title": "First ligand exchange, on hydroxylated wurtzite ZnO(0001), with 5.6 bridging OH per nm²: SiH(NMe₂)₃ binds at O–H and loses NMe₂ as HNMe₂", "sort": "first ligand exchange", "process": "Steps of this sort occur in a precursor's half-cycle of atomic layer deposition. These molecules and this surface are one of many combinations that were calculated for comparison, and need not be a working process.", "equation": "O–H* + SiH(NMe₂)₃ → O–SiH(NMe₂)₂* + HNMe₂", "notation": "A star marks what is bound to the surface. NMe₂ is dimethylamido.", "surface": "hydroxylated wurtzite ZnO(0001), with 5.6 bridging OH per nm²", "molecules": ["SiH(NMe₂)₃, tris(dimethylamino)silane (3DMAS)", "HNMe₂, dimethylamine"], "series": [{"series": "on several surfaces: SiH(NMe₂)₃ binds at X–H and loses NMe₂ as HNMe₂", "what_changes": "the surface", "here": "hydroxylated wurtzite ZnO(0001), with 5.6 bridging OH per nm²"}, {"series": "on hydroxylated wurtzite ZnO(0001), with 5.6 bridging OH per nm²: a precursor of Si binds at O–H and loses NMe₂ as HNMe₂", "what_changes": "the rest of the precursor", "here": "SiH(NMe₂)₃"}], "method": {"slab": "The slab was cut from the bulk crystal, with 4 bilayers, of which the lowest 2 are held. It has one OH for every two top Zn, at places that were sought with the learned potential PET-MAD and ranked in r²SCAN+rVV10. Its back has H on half of the O, which fills its bands. The cell has r²SCAN+rVV10's own lattice constants. The slab is undoped, so the field of the crystal's spontaneous polarisation isn't screened by carriers. For this record DFT relaxed all but the 54 held atoms of the slab's 114 (Zn₄₈H₁₂O₅₄), in a periodic cell of 11.17 by 11.17 Å at 120° (1.08 nm²) that is 30 Å high.", "dft": "Plane-wave PAW DFT in our DFT code, with a cutoff of 540 eV (around which the plane waves fade out), the Γ point alone, Gaussian smearing of 0.01 eV and a dipole correction. Each gas is one molecule in a box, at the same cutoff. Structures were converged on r²SCAN+rVV10's own forces, to 0.03 eV/Å unless a doubt says otherwise, by our optimiser, in which a learned potential only chooses the next point. Each energy is then a single point with a search for lower electronic states, magnetic ones included. The values in HSE06-D3(BJ), rev-vdW-DF2 and RPBE are such single points on r²SCAN+rVV10's structures, and not those methods' own minima or saddles. RPBE has no dispersion term, so can put a state that dispersion binds, as it does a large adsorbed molecule, far too high.", "search": "Paths were searched with the potential PET-MAD (PET-MAD-S 1.6, learned from r²SCAN without spin), with D3(BJ) added. From 8 choices of reacting atoms it relaxed 224 poses with the bonds half made, tried to climb from 34 of them to saddles, and drove the bonds from 20 other starts, and found 26 paths, repeats included. The choices were of these sorts: at an OH bonded to three Zn, with that group's own hydrogen; at an OH bonded to three Zn, with the proton of a neighbour, an OH bonded to three Zn; at an O atom bonded to four Zn, with the proton of a neighbour, an OH bonded to three Zn. A second learned potential made 183 further searches for saddles and relaxed 200 poses of the adsorbed gas. 10 of the lowest paths were then tried in DFT. The record gives one that runs downhill from the gas if there is one, and otherwise the lowest, preferring those without side reactions. Each saddle has a negative curvature in DFT, and was followed down on both sides. A lower path, or another reaction altogether, may exist. Any barrier between the gas and the path's start wasn't searched for in DFT.", "zero_point_terms": "They are harmonic, from the vibrations of 16 atoms at and around the reacting bonds, with all the others held. Each is for r²SCAN+rVV10's own states, and needn't suit a method whose value is between others. None is given for a value whose free molecule isn't wholly among those atoms.", "warnings": "The optimiser's points go through the program's interface for dynamics, which can warn of a trajectory's energy whenever the search jumps to an unrelated structure. A real change of electronic state at a given structure shows against its single point, and is then listed as a doubt."}, "known_errors": ["This sort of step missed our check against measurements. Against 4 measured apparent activation energies, of silanes with silica's OH and of water with Al–CH₃, with zero-point terms added, r²SCAN+rVV10 was off by 0.27 eV on average (31% of their mean size), and too low in 2. On the same structures the error was 0.26 eV (30%) in HSE06-D3(BJ), 0.28 eV (33%) in rev-vdW-DF2, 0.48 eV (56%) in RPBE. Of 5 differences over 0.3 eV between those cases, r²SCAN+rVV10 had the right sign in 3, and was off by 0.45 eV (55%) on average. One reference was measured in supercritical CO₂, and one is our slope through two measured rates. No barrier of a metal precursor, or on a nitride, was checked. As a rough test of energies, one molecule's ligand exchanges in r²SCAN+rVV10 released this share of a whole cycle's measured heat, which includes the film's condensation: 72% for Al₂O₃.", "In 97 random steps of this kind, searched with one potential, a second search with twice the tries found a path more than 0.1 eV lower, or one with no barrier, in 16, where barriers averaged 0.9 eV. Three slower ones hadn't ended, and neither search can find a mechanism that wasn't among its routes.", "On our structures, mostly of non-metals, VASP's single points repeated 133 of r²SCAN+rVV10's barriers to 0.008 eV on average (1% of their mean size), and 159 reaction energies to 0.012 eV (1%). A finer k-mesh moved such values by under 0.01 eV on average (under 1%), and by 0.17 eV at most.", "Energies are electronic ones, extrapolated to no smearing, with no zero-point, thermal or entropy terms and no spin–orbit coupling. They hold for this slab and coverage, and the slab's size wasn't varied for this case."], "reacting_bonds": {"site_and_mechanism": "at an OH bonded to three Zn, with the proton of a neighbour, an OH bonded to three Zn", "bonds_to_form": ["H109–N118", "Si115–O106"], "bonds_to_break": ["O103–H109"], "pairs_that_the_search_drew_together": ["H112–O103"], "bonds_free_to_break_or_stay": ["Si115–N118", "O106–H112"]}, "outcome": "Two saddles were found on the path.", "values": [{"quantity": "barrier", "definition": "The energy of saddle 2 less that of the path's start. It's the path's largest rise from a minimum to a later saddle. In rev-vdW-DF2, another of the path's saddles or minima gives a larger value, which is the one given.", "eV": {"r²SCAN+rVV10": 0.59, "HSE06-D3(BJ)": 0.61, "rev-vdW-DF2": 0.51, "RPBE": 0.57}, "agreement": "The slab's 3 methods with dispersion span 0.10 eV, or 17% of r²SCAN+rVV10's value.", "zero_point_term_to_add_eV": {"r²SCAN+rVV10": -0.09}}, {"quantity": "saddle's energy from the gas", "definition": "The energy of saddle 2 less that of the reactants apart. It's negative where the saddle lies below the gas's level. In rev-vdW-DF2, another of the path's saddles or minima gives a larger value, which is the one given.", "eV": {"HSE06-D3(BJ)": -1.14, "rev-vdW-DF2": -0.78, "RPBE": 1.54}}, {"quantity": "reverse barrier", "definition": "The energy of saddle 2 less that of the path's end. It's the largest such rise on the way back from the path's end. In rev-vdW-DF2, another of the path's saddles or minima gives a larger value, which is the one given.", "eV": {"r²SCAN+rVV10": 0.89, "HSE06-D3(BJ)": 1.0, "rev-vdW-DF2": 0.97, "RPBE": 1.53}, "agreement": "The slab's 3 methods with dispersion span 0.11 eV, or 12% of r²SCAN+rVV10's value.", "zero_point_term_to_add_eV": {"r²SCAN+rVV10": -0.11}}, {"quantity": "largest rise", "definition": "Each method's own largest rise from one state to a later one, between the reactants and the products, among the states that it calculated. In r²SCAN+rVV10 it's from the path's start to saddle 2.", "eV": {"r²SCAN+rVV10": 0.59, "HSE06-D3(BJ)": 0.61, "rev-vdW-DF2": 0.51, "RPBE": 1.54}, "agreement": "The slab's 3 methods with dispersion span 0.10 eV, or 17% of r²SCAN+rVV10's value.", "zero_point_term_to_add_eV": {"r²SCAN+rVV10": -0.09}}, {"quantity": "adsorption energy", "definition": "The energy of the path's start less that of the reactants apart. It's negative where the gas binds. In that state O106–Si115 formed already, though none of the step's bonds has parted. The value includes a change of the surface's own, in which Zn102–O106 parted. Places near the reacting sites were searched, and DFT also began from the lowest pose of a separate search over the whole face.", "eV": {"r²SCAN+rVV10": -1.77, "HSE06-D3(BJ)": -1.75, "rev-vdW-DF2": -1.29, "RPBE": 0.97}, "agreement": "The slab's 3 methods with dispersion agree on the sign, and span 0.48 eV, or 27% of r²SCAN+rVV10's value. RPBE, without dispersion, has the opposite sign to r²SCAN+rVV10."}, {"quantity": "reaction energy", "definition": "The energy of the products apart less that of the reactants apart. It's negative where the step releases energy. The surface after was relaxed from this path's end, and may not be in its lowest form.", "eV": {"HSE06-D3(BJ)": -1.7, "rev-vdW-DF2": -1.37, "RPBE": 0.01}}, {"quantity": "reaction energy before anything leaves", "definition": "The energy of the path's end less that of the reactants apart.", "eV": {"HSE06-D3(BJ)": -2.14, "rev-vdW-DF2": -1.75, "RPBE": 0.01}}, {"quantity": "desorption energy of what leaves", "definition": "The energy of the products apart less that of the path's end. It includes the surface's relaxation afterwards, and no barrier to it was searched for.", "eV": {"r²SCAN+rVV10": 0.43, "HSE06-D3(BJ)": 0.44, "rev-vdW-DF2": 0.38, "RPBE": 0.0}, "agreement": "The slab's 3 methods with dispersion agree on the sign, and span 0.06 eV, or 14% of r²SCAN+rVV10's value."}], "rate_constants": {"about": "log₁₀ of rates in s⁻¹ over one saddle at one site, by harmonic transition-state theory. Each takes its method's energies, and r²SCAN+rVV10's quantum vibrations of the atoms that the zero-point terms cover, with those under 50 cm⁻¹ raised to that. The spread is that of the methods with dispersion. It isn't the whole error, since tunnelling, other paths, anharmonic motion and the other atoms' entropy are left out. None is given where a barrier is too low for the theory, or from a molecule that the method binds by under 3kT. They haven't been checked against measurements, and aren't rates of growth or etching.", "tables": [{"of": "From the path's start over saddle 2. The molecule can desorb instead, so this doesn't rank gases by how readily they react.", "rates": [{"celsius": 100, "log10_per_second": {"r²SCAN+rVV10": 5.9, "HSE06-D3(BJ)": 5.6, "rev-vdW-DF2": 7.3, "RPBE": null}, "spread_in_decades": 1.7}, {"celsius": 200, "log10_per_second": {"r²SCAN+rVV10": 7.4, "HSE06-D3(BJ)": 7.1, "rev-vdW-DF2": 8.4, "RPBE": null}, "spread_in_decades": 1.3}, {"celsius": 300, "log10_per_second": {"r²SCAN+rVV10": 8.3, "HSE06-D3(BJ)": 8.1, "rev-vdW-DF2": 9.2, "RPBE": null}, "spread_in_decades": 1.1}, {"celsius": 400, "log10_per_second": {"r²SCAN+rVV10": 9.0, "HSE06-D3(BJ)": 8.8, "rev-vdW-DF2": 9.7, "RPBE": null}, "spread_in_decades": 0.9}]}, {"of": "Backwards from the path's end over saddle 2. The molecule can desorb instead, so this doesn't rank gases by how readily they react.", "rates": [{"celsius": 100, "log10_per_second": {"r²SCAN+rVV10": 2.0, "HSE06-D3(BJ)": 0.4, "rev-vdW-DF2": 1.1, "RPBE": null}, "spread_in_decades": 1.6}, {"celsius": 200, "log10_per_second": {"r²SCAN+rVV10": 4.2, "HSE06-D3(BJ)": 3.0, "rev-vdW-DF2": 3.5, "RPBE": null}, "spread_in_decades": 1.2}, {"celsius": 300, "log10_per_second": {"r²SCAN+rVV10": 5.6, "HSE06-D3(BJ)": 4.6, "rev-vdW-DF2": 5.1, "RPBE": null}, "spread_in_decades": 1.0}, {"celsius": 400, "log10_per_second": {"r²SCAN+rVV10": 6.7, "HSE06-D3(BJ)": 5.8, "rev-vdW-DF2": 6.2, "RPBE": null}, "spread_in_decades": 0.9}]}]}, "notes": ["A separate search over sites and conformers found no product of this equation alone that lies more than 0.05 eV below this path's.", "The first path began above the adsorbed complex, and had its top at -0.55 eV from the reactants apart in r²SCAN+rVV10. So the potential also drove the step's bonds from that complex, and DFT tried the lowest of those paths. This record gives the second path. The first's last energy is -0.02 eV."], "states": {"about": "All of these are r²SCAN+rVV10's, unless a key names another method. An atom's number is its place in the cell, and a bonded neighbour is any atom within about 1.3 times the sum of the covalent radii, which at a saddle can be a mere contact. Energies count from the surface before the step, with any arriving gas far away. An imaginary wavenumber is from DFT's curvature along a direction that the optimiser's model gave, so its size is a lower limit. Stiff vibrations are the harmonic ones above 1300 cm⁻¹, of the atoms around the reacting bonds alone. A slab's gap and edges are those of the whole thin slab at its k-points, surface states and underside included, so they aren't the material's own. Where a molecule has no bound empty level, its LUMO is a state of its box. The dipole is the whole cell's, and is positive where its positive end is on top.", "in_order": [{"state": "the surface before the step", "is": "a minimum", "lengths_Å": {"O103–H109": 0.96, "H112–O103": 3.36, "O106–H112": 0.96}, "stiff_vibrations_per_cm": [3829, 3830], "bonded_neighbours_Å": {"O103": "H109 0.96, Zn97 2.09, Zn92 2.20, Zn95 2.20", "O106": "H112 0.96, Zn102 2.09, Zn92 2.20, Zn94 2.21", "H109": "O103 0.96", "H112": "O106 0.96"}, "bader_charges_e": {"O103": -1.25, "O106": -1.25, "H109": 0.54, "H112": 0.54}, "gap_eV": {"r²SCAN+rVV10": 1.57, "HSE06-D3(BJ)": 2.86}, "band_edges_from_the_vacuum_eV": {"r²SCAN+rVV10": {"highest_filled": -4.23, "lowest_empty": -2.67}, "HSE06-D3(BJ)": {"highest_filled": -4.99, "lowest_empty": -2.13}}, "dipole_e_Å": 0.35}, {"state": "the arriving gas", "is": "a molecule of SiC₆H₁₉N₃", "lengths_Å": {"Si115–N118": 1.71}, "stiff_vibrations_per_cm": [2166], "bonded_neighbours_Å": {"Si115": "H116 1.49, N118 1.71, N136 1.72, N127 1.72", "N118": "C119 1.45, C117 1.45, Si115 1.71"}, "bader_charges_e": {"Si115": 3.12, "N118": -1.54}, "homo_lumo_gap_eV": {"r²SCAN+rVV10": 4.7, "HSE06-D3(BJ)": 5.07}}, {"state": "the path's start", "is": "a minimum", "energy_eV": -1.77, "lengths_Å": {"H109–N118": 4.12, "Si115–O106": 1.75, "O103–H109": 0.96, "H112–O103": 1.63, "Si115–N118": 1.75, "O106–H112": 1.0}, "stiff_vibrations_per_cm": [2021, 3042, 3818], "bonded_neighbours_Å": {"O103": "H109 0.96, Zn97 2.06, Zn95 2.21", "O106": "H112 1.00, Si115 1.75, Zn92 2.03", "H109": "O103 0.96", "H112": "O106 1.00", "Si115": "H116 1.51, N118 1.75, N136 1.88, N127 1.92, O106 1.75", "N118": "C117 1.45, C119 1.45, Si115 1.75"}, "bader_charges_e": {"O103": -1.24, "O106": -1.45, "H109": 0.55, "H112": 0.64, "Si115": 3.13, "N118": -1.49, "sum over the atoms from the gas": 0.19}, "gap_eV": {"r²SCAN+rVV10": 1.53, "HSE06-D3(BJ)": 2.63}, "dipole_e_Å": -0.09, "other_bonds_since_the_reactants": "Zn94–N136 and Zn102–N127 formed, and Zn92–O103, Zn94–O106 and Zn102–O106 parted"}, {"state": "saddle 1", "is": "a saddle", "energy_eV": -1.19, "lengths_Å": {"H109–N118": 2.18, "Si115–O106": 1.65, "O103–H109": 0.98, "H112–O103": 1.08, "Si115–N118": 1.85, "O106–H112": 1.4}, "angles_deg": {"O103–H109–N118": 123, "Si115–N118–H109": 100, "N118–Si115–O106": 92, "H112–O106–Si115": 108}, "imaginary_wavenumber_per_cm": 94, "stiff_vibrations_per_cm": [1666, 1930, 1989, 3582], "bonded_neighbours_Å": {"O103": "H109 0.98, H112 1.08, Zn97 2.04", "O106": "Si115 1.65, Zn92 1.93", "H109": "O103 0.98", "H112": "O103 1.08", "Si115": "H116 1.52, O106 1.65, N118 1.85, N127 1.86, N136 2.09", "N118": "C117 1.45, C119 1.46, Si115 1.85"}, "bader_charges_e": {"O103": -1.26, "O106": -1.5, "H109": 0.59, "H112": 0.63, "Si115": 3.08, "N118": -1.39}, "gap_eV": {"r²SCAN+rVV10": 0.88, "HSE06-D3(BJ)": 1.9}, "dipole_e_Å": -0.36, "other_bonds_since_the_reactants": "Zn94–N136 and Zn102–N127 formed, and Zn92–O103, Zn94–O105, Zn94–O106, Zn95–O103 and Zn102–O106 parted"}, {"state": "intermediate 1", "is": "a minimum", "energy_eV": -1.21, "lengths_Å": {"H109–N118": 1.91, "Si115–O106": 1.63, "O103–H109": 0.99, "H112–O103": 1.04, "Si115–N118": 1.88, "O106–H112": 1.51}, "other_bonds_since_the_reactants": "Zn94–N136 and Zn102–N127 formed, and Zn92–O103, Zn94–O105, Zn94–O106, Zn95–O103 and Zn102–O106 parted"}, {"state": "saddle 2", "is": "a saddle", "lengths_Å": {"H109–N118": 1.51, "Si115–O106": 1.62, "O103–H109": 1.09, "H112–O103": 1.0, "Si115–N118": 1.93, "O106–H112": 1.67}, "angles_deg": {"O103–H109–N118": 150, "Si115–N118–H109": 100, "N118–Si115–O106": 92, "H112–O106–Si115": 106}, "imaginary_wavenumber_per_cm": 193, "stiff_vibrations_per_cm": [1318, 1438, 2011, 2024, 3051], "bonded_neighbours_Å": {"O103": "H112 1.00, H109 1.09, Zn97 2.04", "O106": "Si115 1.62, Zn92 1.92", "H109": "O103 1.09", "H112": "O103 1.00", "Si115": "H116 1.51, O106 1.62, N127 1.86, N118 1.93, N136 2.10", "N118": "C117 1.46, C119 1.47, Si115 1.93"}, "bader_charges_e": {"O103": -1.27, "O106": -1.53, "H109": 0.59, "H112": 0.61, "Si115": 3.08, "N118": -1.33}, "gap_eV": {"r²SCAN+rVV10": 1.44, "HSE06-D3(BJ)": 2.45}, "dipole_e_Å": -0.29, "other_bonds_since_the_reactants": "Zn94–N136 and Zn102–N127 formed, and Zn92–O103, Zn94–O105, Zn94–O106, Zn95–O103 and Zn102–O106 parted"}, {"state": "the path's end", "is": "a minimum", "lengths_Å": {"H109–N118": 1.02, "Si115–O106": 1.58, "O103–H109": 1.97, "H112–O103": 0.97, "Si115–N118": 4.57, "O106–H112": 1.96}, "stiff_vibrations_per_cm": [1545, 2182, 3379, 3631], "bonded_neighbours_Å": {"O103": "H112 0.97, Zn97 1.92", "O106": "Si115 1.58, Zn92 1.96", "H109": "N118 1.02", "H112": "O103 0.97", "Si115": "H116 1.49, O106 1.58, N127 1.80, N136 1.80", "N118": "H109 1.02, C117 1.45, C119 1.45"}, "bader_charges_e": {"O103": -1.26, "O106": -1.55, "H109": 0.41, "H112": 0.57, "Si115": 3.11, "N118": -1.06}, "gap_eV": {"r²SCAN+rVV10": 0.99, "HSE06-D3(BJ)": 2.14}, "dipole_e_Å": -0.42, "other_bonds_since_the_reactants": "Zn94–N136 and Zn102–N127 formed, and Zn92–O103, Zn93–O107, Zn94–O105, Zn94–O106, Zn95–O103 and Zn102–O106 parted"}, {"state": "the surface after the step", "is": "a minimum", "lengths_Å": {"Si115–O106": 1.58, "H112–O103": 0.97, "O106–H112": 2.04}, "stiff_vibrations_per_cm": [2170, 3685], "bonded_neighbours_Å": {"O103": "H112 0.97, Zn97 1.91", "O106": "Si115 1.58, Zn92 1.95", "H112": "O103 0.97", "Si115": "H116 1.49, O106 1.58, N127 1.80, N136 1.80"}, "bader_charges_e": {"O103": -1.26, "O106": -1.55, "H112": 0.57, "Si115": 3.11}, "gap_eV": {"r²SCAN+rVV10": 1.67, "HSE06-D3(BJ)": 2.93}, "band_edges_from_the_vacuum_eV": {"r²SCAN+rVV10": {"highest_filled": -5.24, "lowest_empty": -3.57}, "HSE06-D3(BJ)": {"highest_filled": -6.08, "lowest_empty": -3.15}}, "dipole_e_Å": -0.25, "other_bonds_since_the_reactants": "Zn94–N136 and Zn102–N127 formed, and Zn91–O108, Zn92–O103, Zn93–O107, Zn94–O105, Zn94–O106, Zn95–O103 and Zn102–O106 parted"}, {"state": "the leaving gas", "is": "a molecule of C₂H₇N", "lengths_Å": {"H109–N118": 1.01}, "stiff_vibrations_per_cm": [1477, 3516], "bonded_neighbours_Å": {"H109": "N118 1.01", "N118": "H109 1.01, C117 1.45, C119 1.45"}, "bader_charges_e": {"H109": 0.34, "N118": -1.03}, "homo_lumo_gap_eV": {"r²SCAN+rVV10": 5.15, "HSE06-D3(BJ)": 5.61}}]}, "structures": {"about": "Positions in Å of the reacting groups and the atoms that hold them, with the vacuum along +z. The slab is periodic in its plane, so two bonded atoms may be printed a cell apart. The minima and saddles are r²SCAN+rVV10's.", "the path's start": "Zn92 0.82 7.96 15.32; Zn94 0.84 4.78 15.69; Zn95 0.65 11.29 15.56; Zn97 -1.88 9.69 15.35; Zn102 -1.94 6.43 15.50; O103 -0.57 10.01 16.90; O106 0.34 7.63 17.27; H109 -0.87 10.65 17.56; H112 -0.08 8.53 17.38; Si115 -0.16 6.38 18.39; H116 -0.63 5.22 19.23; C117 -0.32 6.97 21.12; N118 0.16 7.35 19.81; C119 0.78 8.66 19.87; H120 0.51 6.93 21.85; H121 -0.78 5.98 21.09; H122 -1.06 7.69 21.51; H123 1.54 8.68 20.67; H124 0.06 9.45 20.10; H125 1.28 8.91 18.93; C126 -2.71 5.22 17.99; N127 -1.91 6.39 17.58; C128 -2.62 7.59 18.07; H129 -2.22 4.30 17.67; H130 -3.71 5.29 17.54; H131 -2.83 5.18 19.08; H132 -2.10 8.50 17.77; H133 -2.70 7.58 19.16; H134 -3.64 7.61 17.66; C135 1.43 4.08 18.53; N136 1.23 5.30 17.72; C137 2.52 6.01 17.79; H138 1.79 4.35 19.53; H139 0.51 3.53 18.62; H140 2.19 3.45 18.05; H141 2.51 6.93 17.22; H142 3.32 5.35 17.44; H143 2.76 6.27 18.84", "saddle 1": "Zn92 0.83 7.99 15.41; Zn94 0.85 4.83 15.72; Zn95 0.74 11.41 15.38; Zn97 -1.99 9.62 15.35; Zn102 -1.92 6.40 15.52; O103 -1.16 9.88 17.20; O106 0.38 7.94 17.29; H109 -1.57 9.70 18.06; H112 -0.44 9.08 17.24; Si115 -0.27 6.90 18.39; H116 -0.14 6.02 19.61; C117 -1.35 7.86 20.77; N118 -0.75 8.29 19.51; C119 0.31 9.24 19.84; H120 -0.60 7.49 21.48; H121 -2.06 7.05 20.62; H122 -1.88 8.69 21.25; H123 1.10 8.79 20.48; H124 -0.09 10.10 20.40; H125 0.80 9.61 18.94; C126 -2.30 5.02 18.07; N127 -1.90 6.38 17.65; C128 -3.03 7.28 17.96; H129 -1.54 4.29 17.78; H130 -3.24 4.74 17.58; H131 -2.45 4.96 19.15; H132 -2.87 8.27 17.55; H133 -3.19 7.38 19.04; H134 -3.94 6.86 17.52; C135 1.07 4.25 18.59; N136 1.02 5.42 17.68; C137 2.35 6.03 17.86; H138 1.41 4.56 19.58; H139 0.10 3.78 18.69; H140 1.76 3.49 18.19; H141 2.49 6.89 17.22; H142 3.14 5.29 17.68; H143 2.48 6.38 18.90", "saddle 2": "Zn92 0.85 8.01 15.40; Zn94 0.85 4.82 15.73; Zn95 0.72 11.41 15.38; Zn97 -2.01 9.61 15.39; Zn102 -1.89 6.41 15.50; O103 -1.31 9.88 17.28; O106 0.53 8.02 17.29; H109 -1.44 9.38 18.24; H112 -0.46 9.35 17.14; Si115 -0.21 7.02 18.33; H116 0.18 6.43 19.66; C117 -1.58 8.09 20.58; N118 -0.89 8.51 19.35; C119 0.22 9.36 19.78; H120 -0.85 7.80 21.35; H121 -2.22 7.23 20.42; H122 -2.19 8.91 20.99; H123 0.97 8.79 20.36; H124 -0.14 10.17 20.42; H125 0.73 9.80 18.92; C126 -2.19 5.05 18.05; N127 -1.84 6.43 17.64; C128 -3.04 7.26 17.90; H129 -1.45 4.34 17.70; H130 -3.16 4.78 17.60; H131 -2.30 4.96 19.14; H132 -2.90 8.28 17.56; H133 -3.31 7.29 18.96; H134 -3.88 6.81 17.37; C135 0.96 4.29 18.66; N136 0.97 5.41 17.69; C137 2.33 5.96 17.86; H138 1.24 4.66 19.65; H139 -0.01 3.81 18.73; H140 1.68 3.53 18.36; H141 2.51 6.80 17.20; H142 3.08 5.17 17.70; H143 2.47 6.33 18.89", "the path's end": "Zn92 0.80 8.07 15.46; Zn94 0.86 4.76 15.62; Zn95 0.69 11.41 15.42; Zn97 -1.97 9.64 15.46; Zn102 -1.94 6.41 15.45; O103 -1.46 10.08 17.25; O106 0.45 7.92 17.37; H109 -1.90 10.31 19.16; H112 -0.73 9.48 17.47; Si115 -0.10 6.63 18.10; H116 -0.16 6.72 19.58; C117 -2.36 11.56 20.69; N118 -1.71 10.38 20.16; C119 -0.26 10.46 20.31; H120 -2.21 11.61 21.78; H121 -3.43 11.51 20.51; H122 -1.98 12.51 20.26; H123 0.00 10.42 21.37; H124 0.17 11.38 19.88; H125 0.20 9.60 19.81; C126 -2.31 4.95 18.02; N127 -1.79 6.26 17.58; C128 -2.69 7.31 18.14; H129 -1.72 4.14 17.61; H130 -3.35 4.84 17.67; H131 -2.33 4.88 19.11; H132 -2.37 8.31 17.84; H133 -2.69 7.26 19.24; H134 -3.70 7.12 17.79; C135 0.89 4.14 18.73; N136 1.01 5.25 17.75; C137 2.40 5.75 17.90; H138 1.23 4.49 19.71; H139 -0.12 3.77 18.80; H140 1.53 3.31 18.41; H141 2.56 6.64 17.29; H142 3.10 4.96 17.62; H143 2.61 6.03 18.94"}, "run_times": ["search for the step's paths with the learned potential PET-MAD and D3(BJ) (143 atoms): 9,450 s on 16 vCPUs (AMD EPYC).", "first guesses at the step's saddles with the learned potential PET-MAD and D3(BJ) (143 atoms): 724 s on 16 vCPUs (AMD EPYC).", "searches for saddles and their ends with a learned potential, and not DFT, 3 runs (143 atoms): 26 to 601 s each on one shared H100.", "turning groups about their bonds, with no energies: 5 s on 4 vCPUs (Intel Xeon).", "relaxations with a learned potential, and not DFT, 2 runs (133 to 143 atoms): 30 to 59 s each on one shared H100.", "checks of the proposed structures with the learned potential PET-MAD and D3(BJ), 2 runs (143 atoms): 85 to 862 s each on 8 vCPUs (AMD EPYC).", "r²SCAN+rVV10 relaxation in our DFT code, with the learned potential PET-MAD choosing the steps, 12 runs (114 to 143 atoms): 48 to 143 s each on 16 vCPUs (AMD EPYC, AMD EPYC 9755, Intel Xeon).", "r²SCAN+rVV10 single point in our DFT code, with a search for lower electronic states, 22 runs (114 to 143 atoms): 62 to 287 s each on 16 vCPUs (AMD EPYC, AMD EPYC 9755, Intel Xeon, Intel Xeon 6975P-C).", "r²SCAN+rVV10 relaxation of a molecule in our DFT code, with the learned potential PET-MAD choosing the steps, 5 runs (10 to 29 atoms): 21 to 187 s each on 8 vCPUs (AMD EPYC, AMD EPYC 9755, Intel Xeon).", "r²SCAN+rVV10 single point of a molecule in our DFT code, with a search for lower electronic states, 5 runs (10 to 29 atoms): 19 to 129 s each on 8 vCPUs (AMD EPYC, AMD EPYC 9755, Intel Xeon).", "r²SCAN+rVV10 search for saddles and their ends in our DFT code, with the learned potential PET-MAD choosing the steps, 6 runs (143 atoms): 668 to 4,617 s each on 16 vCPUs (AMD EPYC, AMD EPYC 9755, Intel Xeon).", "search for the lowest product with the learned potential PET-MAD and D3(BJ) (143 atoms): 982 s on 16 vCPUs (AMD EPYC).", "relaxations with the learned potential PET-MAD and D3(BJ) (133 atoms): 130 s on 16 vCPUs (Intel Xeon).", "rev-vdW-DF2 single point in our DFT code, with a search for lower electronic states, 2 runs (114 to 133 atoms): 60 to 76 s each on 16 vCPUs (AMD EPYC, Intel Xeon).", "RPBE single point in our DFT code, with a search for lower electronic states, 2 runs (114 to 133 atoms): 37 to 162 s each on 16 vCPUs (AMD EPYC, Intel Xeon).", "HSE06-D3(BJ) single point in our DFT code, with a search for lower electronic states (133 atoms): 18 s on one H100.", "ωB97M-V single point in our DFT code, with a search for lower electronic states (133 atoms): 30 s on one H100.", "rev-vdW-DF2 single point of a molecule in our DFT code, with a search for lower electronic states, 3 runs (10 to 29 atoms): 15 to 37 s each on 8 vCPUs (AMD EPYC).", "RPBE single point of a molecule in our DFT code, with a search for lower electronic states, 3 runs (10 to 29 atoms): 8 to 26 s each on 8 vCPUs (AMD EPYC).", "HSE06-D3(BJ) single point of a molecule in our DFT code, with a search for lower electronic states (29 atoms): 10 s on one H200.", "HSE06-D3(BJ) single point of a molecule in our DFT code, with a search for lower electronic states, 2 runs (10 atoms): 19 to 25 s each on 8 vCPUs (AMD EPYC).", "HSE06-D3(BJ) single point in our DFT code, with a search for lower electronic states (114 atoms): 17 s on one H200.", "rev-vdW-DF2 single points on 6 structures in our DFT code, with a search for lower electronic states (143 atoms): 710 s on 16 vCPUs (AMD EPYC 9755).", "RPBE single points on 6 structures in our DFT code, with a search for lower electronic states (143 atoms): 405 s on 16 vCPUs (AMD EPYC 9755).", "HSE06-D3(BJ) single points on 6 structures in our DFT code, with a search for lower electronic states (143 atoms): 88 s on one H100.", "r²SCAN+rVV10 force constants by finite differences in our DFT code, 12 runs (114 to 143 atoms): 415 to 2,518 s each on 16 vCPUs (AMD EPYC, AMD EPYC 9755, Intel Xeon).", "r²SCAN+rVV10 force constants by finite differences in our DFT code, 4 runs (10 to 29 atoms): 69 to 659 s each on 8 vCPUs (AMD EPYC, AMD EPYC 9755, Intel Xeon).", "search for paths from the adsorbed complex with the learned potential PET-MAD and D3(BJ) (143 atoms): 5,353 s on 8 vCPUs (AMD EPYC 9755).", "r²SCAN+rVV10 search for a saddle in our DFT code, with the learned potential PET-MAD choosing the steps (143 atoms): 279 s on 16 vCPUs (AMD EPYC 9755).", "rev-vdW-DF2 single points on 5 structures in our DFT code, with a search for lower electronic states (143 atoms): 564 s on 16 vCPUs (AMD EPYC 9755).", "RPBE single points on 5 structures in our DFT code, with a search for lower electronic states (143 atoms): 354 s on 16 vCPUs (AMD EPYC 9755).", "HSE06-D3(BJ) single points on 5 structures in our DFT code, with a search for lower electronic states (143 atoms): 73 s on one H100."]}